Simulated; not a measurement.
{"formula": "Sr2AuSi3", "space_group": "Fmmm", "property": "electric field gradients and quadrupole couplings", "method": {"name": "r²SCAN", "program": "dft", "known_error": "These runs use's own PAW data, which differ from the ground state's."}, "notes": ["The gradients are for atoms at rest. Vzz is the tensor's principal value of largest size. A coupling is the size of eQVzz/h, for the isotope's tabulated quadrupole moment Q (Stone, IAEA, INDC(NDS)-0833, 2021). A site's number counts its element's sites in the structure's order.", "Spin–orbit coupling is left out, which can move the gradients at and beside Au. In our tests it moved some heavy elements' by next to nothing, and Bi's in Bi₂Se₃ by over half."], "caution": "Some of these results are doubtful; see the notes after them.", "structure": {"cell": {"a": 8.367, "b": 9.34, "c": 14.479}, "sites": [["Sr", "8f", 0.25, 0.25, 0.25], ["Sr", "8h", 0, 0.2482, 0], ["Au", "8i", 0, 0, 0.3337], ["Si", "8i", 0, 0, 0.1634], ["Si", "16n", 0.2456, 0, 0.0816]], "relaxed_in": "r²SCAN", "starting_structure": "a calculated one, made by putting other elements into a structure from the Materials Project or the Crystallography Open Database and relaxing it with the learned potential PET-OMat"}, "values": {"sites": {"Sr1": {"Vzz_1e21_V_per_m2": -1.71, "asymmetry": 0.48, "isotope": "87Sr", "quadrupole_coupling_size_MHz": 12.6, "highest_NQR_line_MHz": 2.06}, "Sr2": {"Vzz_1e21_V_per_m2": -0.97, "asymmetry": 0.31, "isotope": "87Sr", "quadrupole_coupling_size_MHz": 7.17, "highest_NQR_line_MHz": 1.19}, "Au": {"Vzz_1e21_V_per_m2": 40.5, "asymmetry": 0.03, "Vzz_axis": "along b", "isotope": "197Au", "quadrupole_coupling_size_MHz": 536, "highest_NQR_line_MHz": 268}, "Si1": {"Vzz_1e21_V_per_m2": 1.56, "asymmetry": 0.18}, "Si2": {"Vzz_1e21_V_per_m2": 1.32, "asymmetry": 0.45}}}, "ground_state": {"method": "r²SCAN", "program": "dft", "energy_above_hull_meV_per_atom": 0, "magnetic_order": "none"}, "notes_on_the_results": {"notes": ["By Löwdin's projections in the DFT code, Au's d orbitals hold 9.57 electrons, and dxy + dx²−y² − (dxz + dyz)/2 − dz² is −0.07, with z along the axis of Vzz. These counts move charge from anions to cations, so they compare only between sites with like neighbours, and to about 0.03 electron. A positive imbalance makes Vzz more positive, but uneven p orbitals, which aren't counted, often outweigh it.", "The gradient at Au is less sure than the known error says. Those of linear gold(I) were 11 to 38% too small, and those of square-planar gold(III) up to 1.9 mm/s off, most of all where the measured one is near zero.", "At Sr1, Sr2, Si1 and Si2, a coarser mesh of k-points may change the gradient by up to a quarter, or by 0.04 × 10²¹ V/m² where it is small."]}, "run_times": {"this_property": ["r²SCAN single point with electric field gradients (12 atoms, 720 k-points): 1.8 min on 4 vCPUs (Intel Xeon).", "r²SCAN single point with electric field gradients on a coarser k-mesh as a check (12 atoms, 360 k-points): 26 s on 4 vCPUs (Intel Xeon).", "r²SCAN single point (12 atoms, 360 k-points): 11 s on 16 vCPUs (AMD EPYC).", "Together these used 12 vCPU-minutes."]}}